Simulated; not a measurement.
{"formula": "Ca2Ni2GaC", "space_group": "Immm", "property": "plasma frequency and Fermi velocity", "method": {"name": "r²SCAN", "program": "The DFT code and BoltzTraP2 26.3.1", "known_error": "In our tests on 28 metals, its plasma frequencies missed the measured ones by 13% in the median and were mostly too high, most of all in the magnets Fe and FeSn, at 1.7 and 2.6 times the measured."}, "notes": ["BoltzTraP2 interpolated the bands from 832 irreducible k-points. The sums over the Fermi surface are at 300 K, without spin–orbit coupling. The plasma frequency is Drude's, unscreened. All electrons are taken to have one mean free path λ, which isn't calculated. Correlations that make electrons heavier are left out."], "structure": {"cell": {"a": 3.992, "b": 6.082, "c": 8.795}, "sites": [["Ca", "4i", 0, 0, 0.3111], ["Ni", "4g", 0, 0.211, 0], ["Ga", "2b", 0, 0.5, 0.5], ["C", "2d", 0.5, 0, 0.5]], "relaxed_in": "r²SCAN", "starting_structure": "a calculated one, made by putting other elements into a structure from the Materials Project or the Crystallography Open Database and relaxing it with the learned potential PET-OMat"}, "values": {"plasma_frequency_eV": 3.82, "rms_fermi_velocity_1e5_m_per_s": 4.9, "resistivity_times_mean_free_path_1e-16_ohm_m2": 18.0, "lowest_plasma_frequency_eV": 1.94, "highest_plasma_frequency_eV": 4.69, "resistivity_times_mean_free_path_along_best_axis_1e-16_ohm_m2": 10.9, "resistivity_times_mean_free_path_along_worst_axis_1e-16_ohm_m2": 57.4}, "ground_state": {"method": "r²SCAN", "program": "dft", "energy_above_hull_meV_per_atom": 0, "magnetic_order": "none"}, "notes_on_the_results": {"notes": ["The plasma frequency is 4.69 eV along b, 4.25 along a and 1.94 along c, with a root mean square of 3.82. On their own k-mesh, these sums have 0.42 states per eV and atom at the Fermi level.", "The resistivity times λ is 10.9 × 10⁻¹⁶ Ω m² along b, 17.3 along a and 57.4 along c, with a harmonic mean of 18.0."]}, "run_times": {"this_property": ["r²SCAN single point with band energies (6 atoms, 576 k-points, bands at 123 k-points): 17 s on 4 vCPUs (AMD EPYC).", "r²SCAN single point with band energies, 4 runs (6 atoms, 576 k-points): from 10 s (bands at 356 k-points) to 14 s (bands at 832 k-points) on 16 vCPUs (AMD EPYC), summing to 45 s.", "BoltzTraP2, band interpolation and Boltzmann transport, 3 runs (6 atoms, 3 bands): from 4 s (123 irreducible k-points) to 8 s (832 irreducible k-points) on 4 vCPUs (AMD EPYC), summing to 17 s.", "Together these used 14 vCPU-minutes."]}}